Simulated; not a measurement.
{"formula": "SrPtAl4", "space_group": "Cmcm", "property": "optical response and colour of a metal", "method": {"name": "r²SCAN", "program": "dft", "known_error": "In our tests on 21 metals, its reflectance near 633 nm missed the measured one by 4 percentage points in the median, but by 19 to 28 in copper, TiN and AuAl₂, and in an earlier test by 38 in VN."}, "notes": ["The spectrum is that of independent particles, without local fields or spin–orbit coupling. The free electrons' damping isn't calculated, but taken as 0.1 eV. The transitions between bands are smeared by 0.1 eV, and their lifetimes, which would smooth peaks and dips, are left out.", "A reflectance is a flat surface's at normal incidence, and the colour is that of its mirror reflection in daylight. They and ε are means over polarisations. The film is free-standing and has that mean ε, and the sunlight is AM1.5G. The sphere is far smaller than the wavelength, and a value for a range is a mean over photon energy. The dip is the lowest clear local minimum from 390 to 750 nm, and its place is only rough.", "The lowest plasmon is taken as the first energy at which ε₁ rises through zero with an ε₂ under 2, or under 5 if that zero is sharp. The strongest peak of energy loss can lie far higher. Over 8 eV ε₁ often grazes zero, so the plasmon can be many eV wide, and another zero could have counted. Its energy hasn't been tested against measurement."], "structure": {"cell": {"a": 4.274, "b": 16.289, "c": 6.833}, "sites": [["Sr", "4c", 0, 0.3809, 0.25], ["Pt", "4c", 0, 0.7221, 0.25], ["Al", "4a", 0, 0, 0], ["Al", "4c", 0, 0.5725, 0.25], ["Al", "8f", 0, 0.1893, 0.0541]], "relaxed_in": "r²SCAN", "starting_structure": "a calculated one from the Alexandria database"}, "values": {"unscreened_plasma_energy_of_free_electrons_eV": 4.91, "least_unscreened_plasma_energy_over_polarisations_eV": 3.31, "polarisation_of_plasmon_and_onset": "along a", "lowest_plasmon_eV": 14.36, "interband_onset_eV": null, "reflectance_percent": {"450 nm": 58, "550 nm": 58, "633 nm": 63, "650 nm": 63}, "permittivity_at_633_nm": {"ε1": -6.9, "ε2": 19}, "dip_in_reflectance": {"wavelength_nm": 510, "reflectance_percent": 55}, "interband_ε2": {"0.5 eV": 57, "0.75 eV": 51, "1 eV": 40, "1.25 eV": 33, "1.5 eV": 27, "2 eV": 18, "3 eV": 13, "5 eV": 5.5}, "plasmonic_quality_−ε1/ε2_at_633_nm": 0.37, "colour_CIELAB": {"L*": 81, "a*": 4, "b*": 1, "C*": 4}, "sunlight_absorbed_by_an_opaque_piece_percent": 35, "daylight_through_a_10_nm_film_percent": 26, "width_of_hyperbolic_range_eV": 0.0, "absorption_of_a_small_sphere_in_water_um2_per_um3": {"400 to 700 nm": 17, "700 to 1350 nm": 4.3}, "mean_interband_ε2_from_800_to_2500_nm": 41}, "ground_state": {"method": "r²SCAN", "program": "dft", "energy_above_hull_meV_per_atom": 84, "magnetic_order": "none"}, "notes_on_the_results": {"notes": ["The free electrons' plasma energy is 4.91 eV (6.1 along a, 3.3 along b and 4.9 along c). The plasmon is given for light polarised along a, where the crystal conducts best. With the transitions between bands, the lowest plasmon lies at 14.36 eV, where that polarisation's ε₁ rises through zero and ε₂, with the free electrons' part, is 0.55.", "For light polarised along a, the ε₂ of the transitions between bands is already over 1 at 0.3 eV, the lowest energy that is looked at, so no onset is given. A clear window, in which it stays under 1 just above the plasmon, is looked for only where the plasmon lies under 5 eV.", "At 633 nm, by axis, ε is −12 + 14i along a, −0.97 + 23i along b and −7.6 + 19i along c. Depending on the polarisation, it reflects 69% along a, 57% along b and 62% along c, a contrast of 12 points.", "The absorption of a small sphere of it in water has no strong, clear peak between 0.5 and 5 eV, but rises to 98 μm² per μm³ by 5 eV. The sphere's plasmon needs ε₁ near −3.5 and a small ε₂.", "From 0.52 eV to 0.83 eV, ε₁ is negative for one polarisation and positive for another, and that is the widest of several such stretches. But to count as hyperbolic it has to be larger in size than ε₂ in both, and no such range is 0.05 eV wide. Within that stretch it comes nearest at 0.68 eV, where ε is −57 + 55i along a, 3.9 + 59i along b and −32 + 69i along c."]}, "run_times": {"this_property": ["r²SCAN single point with independent-particle optics (12 atoms, 320 k-points, 80-point k-mesh for the optics, 131 bands, k·p interpolation between the k-points): 2.0 min on 4 vCPUs (AMD EPYC)."]}}